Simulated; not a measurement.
{"formula": "NbMnRuIr", "space_group": "F-43m", "property": "Bader charges", "method": {"name": "r²SCAN, with Bader's analysis of the density", "program": "our DFT code", "known_error": "In our tests on over 100 crystals, our DFT code's and VASP's mean charges of an element differed by 0.01 e in the median, and by about 0.3 e at most, in perchlorates, where our DFT code's match a calculation with all the electrons."}, "notes": ["A Bader charge is not an oxidation state: in a salt it's usually smaller, and in an alloy it also counts how the atoms share the space.", "Our own script averages the atoms' charges, and gives any maximum of the density on a bond between two like atoms of a non-metal or metalloid to those atoms.", "Electrons between the atoms, as in an electride, count as an atom's unless the density has a maximum there.", "The values leave out spin–orbit coupling.", "The remaining notes are on the crystal's structure and ground state.", "r²SCAN can give a metal moments that are too large, or that the real one lacks, and can choose the wrong order."], "values": {"mean_charges_e": {"Nb": 1.44, "Mn": 0.79, "Ru": -0.75, "Ir": -1.49}, "mean_basin_volumes_Å3": {"Nb": 12.2, "Mn": 10.4, "Ru": 17.2, "Ir": 20.4}}, "structure": {"cell": {"a": 6.221}, "sites": [["Nb", "4a", 0, 0, 0], ["Mn", "4b", 0.5, 0.5, 0.5], ["Ru", "4c", 0.25, 0.25, 0.25], ["Ir", "4d", 0.75, 0.75, 0.75]], "relaxed_in": "r²SCAN", "starting_structure": "a calculated one from the Alexandria database"}, "ground_state": {"method": "r²SCAN", "program": "our DFT code", "energy_above_hull_meV_per_atom": 0, "magnetic_order": "ferromagnetic"}, "run_times": {"this_property": ["Our DFT code, r²SCAN single point with Bader charges (4 atoms, 15×15×15 k-mesh, spin-polarised): 54 s on 4 vCPUs (AMD EPYC)."]}}